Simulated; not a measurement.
{"formula": "YFe2P2", "space_group": "I4/mmm", "property": "magnetic moments under pressure", "method": {"name": "r²SCAN, from cells of slightly less and more volume with the shape and atoms relaxed, at 0 K", "program": "dft", "known_error": "In our tests of r²SCAN on three strongly magnetic metals, the net moment's fall with pressure was within 12% of the measured one in two of them, but three times too small in YFe₂, and in 29 crystals whose d ln m/d ln V was 1 or more, another meta-GGA found no magnetic order in half, and typically differed by a factor of two in the rest."}, "notes": ["The remaining notes are on the crystal's structure and ground state.", "r²SCAN puts the magnetic metals Cr, Fe and Co too low in energy beside many of their compounds, so one that has been made can seem unstable, most of all where that element is among its competing phases.", "In square sheets of Fe in tetrahedra, r²SCAN gives moments that are too large, and often a gap. Real crystals with such sheets are mostly metals, with smaller moments or, as in FeSe and LiFeAs, no magnetic order.", "r²SCAN can give a metal moments that are too large, or that the real one lacks, and can choose the wrong order."], "values": {"log_moment_slope_with_log_volume": 10.5, "hydrostatic_bulk_modulus_GPa": 104}, "structure": {"cell": {"a": 3.815, "c": 9.559}, "sites": [["Y", "2a", 0, 0, 0], ["Fe", "4d", 0, 0.5, 0.25], ["P", "4e", 0, 0, 0.3658]], "relaxed_in": "r²SCAN", "starting_structure": "a calculated one, made by putting other elements into a structure from the Materials Project or the Crystallography Open Database and relaxing it with the learned potential PET-OMat"}, "ground_state": {"method": "r²SCAN", "program": "dft", "energy_above_hull_meV_per_atom": 53, "magnetic_order": "antiferromagnetic"}, "notes_on_the_results": {"notes": ["With 2% less and more volume (steps of 0.02 in ln V), and the shape and atoms relaxed, in the same magnetic order, the pressure changes by +2.15 and −2.02 GPa, which is a bulk modulus of 104 GPa. Each 1% of volume changes a by 0.25% and c by 0.49%.", "The integral of the spin density's size, which is 0.48 μB per atom, changes by −24.46% when squeezed and by +17.64% when stretched, so d ln m/d ln V is 10.52."]}, "run_times": {"this_property": ["r²SCAN relaxation in a fixed cell, 9 runs (10 atoms, 648 k-points, spin-polarised): from 10 s (1 step) to 43 s (3 steps) on 16 vCPUs, summing to 4.5 min."]}}